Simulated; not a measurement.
{"formula": "Cu2MoO4", "space_group": "Fddd", "property": "point defect", "of": {"defect": "Ni on Cu's site"}, "method": {"name": "r²SCAN supercell at one k-point, searched from several starting structures in PBEsol, corrected for its size, and set against HSE06's band edges", "program": "VASP 6.6.1, with our DFT code for the band edges and the permittivity, and pydefect 0.10.1 for the correction", "known_error": "Twenty-nine levels of Ti to Cu, nearly all in tetrahedral semiconductors, were 0.2 eV from measured ones on average, but both in gaps of over 3.5 eV were 0.8 too high; formation energies were 0.5 eV off for Schottky and Frenkel pairs, nearly all in halides, and a like calculation of neutral oxygen vacancies was 0.8 eV off."}, "notes": ["Charges from +3 to −1 were calculated, in a supercell of 70 atoms whose images lie 9.9 Å apart. There, at one mean-value k-point, away from Γ, VASP relaxed 26 defect structures with PBEsol, and then, with r²SCAN, the best at each charge that the defect held. A relaxation stops, often at its first step in the second functional, once it is predicted to gain under 4 meV more in the first or 8 meV in the second, and that gain is counted. One that runs out of steps may have up to 50 meV left. The size correction (after Kumagai and Oba) uses a static permittivity of 7.4 to 9.7 by axis.", "Only the nearest neighbours are listed, so longer bonds may be left out.", "The remaining notes are on the crystal's structure and ground state.", "r²SCAN binds monovalent Cu in oxides too weakly against divalent Cu and the metal, by about 0.1 eV for each Cu atom in our test against measurement. So it makes Cu₂O unstable against CuO and Cu, though the real one is stable.", "r²SCAN puts Cu's and Ag's filled d levels too high, so such a compound's gap is typically 0.8 to 1.5 eV too narrow, and can close."], "caution": "Some of these results are doubtful; see the notes after them.", "structure": {"origin_choice": 2, "cell": {"a": 8.917, "b": 9.26, "c": 9.949}, "sites": [["Cu", "16g", 0.125, 0.125, 0.4927], ["Mo", "8a", 0.125, 0.125, 0.125], ["O", "32h", -0.0133, 0.267, 0.4833]], "relaxed_in": "r²SCAN", "starting_structure": "a calculated one from the Open Quantum Materials Database"}, "values": {"stable_charges": null, "transition_levels": null, "formation_energy_with_fermi_level_at_valence_band_top_eV": null, "formation_energy_with_fermi_level_in_mid_gap_eV": null}, "ground_state": {"method": "r²SCAN", "program": "our DFT code", "energy_above_hull_meV_per_atom": 52, "magnetic_order": "none"}, "notes_on_the_results": {"notes": ["The band edges are HSE06's, by our DFT code, 2.5 eV apart. Aligned by the mean electrostatic potential, HSE06's valence-band top lies 0.66 eV below r²SCAN's, and its conduction-band bottom 0.26 eV above r²SCAN's, whose gap is 1.62 eV with the supercell's settings. Unless it is said below, a deep level stays put while those edges move, so its depth changes by that edge's shift.", "The defect's levels aren't settled, since at a charge of +3 the whole cell rearranged. Started from the same rearrangement, the perfect supercell gains nothing that matters in PBEsol, so the rearrangement is the defect's own, and reaches too far for this cell.", "The study goes on without counting those runs of the defect, so none of the numbers below is settled. That leaves no calculated state at a charge of +3, though one there may be stable. It may lie far lower, so any formation energy below may be far too high, and any charge beyond those that were calculated is a guess. As the Fermi level rises through the gap, the defect's charge goes from +1 to 0, then −1. (+1/0) lies 0.69 eV above the valence-band top and 1.85 eV below the conduction-band bottom. (0/−1) lies 1.66 eV above the valence-band top and 0.88 eV below the conduction-band bottom.", "At a charge of +1, with two unpaired electrons and 71% of the atoms' spin on one Ni, it has 3 O at 1.86 to 2.04 Å, where Cu had 2 O at 1.81 Å, and lies 0.6 Å off the site. At a charge of 0, with one unpaired electron and 80% of the atoms' spin on one Ni, it has 3 O at 1.83 to 2.04 Å, where Cu had 2 O at 1.81 Å, and lies 0.5 Å off the site. At a charge of −1, it has 2 O at 1.76 Å, where Cu had 2 O at 1.81 Å.", "Formation energy, not settled: 1.60 eV with the Fermi level in mid-gap (0.90 eV at the valence-band top and 0.71 eV at the conduction-band bottom), under the conditions of growth that favour the defect most, with chemical potentials, counted from the elements at 0 K, of −1.13 eV for Ni and 0.00 eV for Cu, in equilibrium with solid CuMoO₄ from the Materials Project and solid NiMoO₄ from the Materials Project. These energies put the crystal 52 meV per atom above its competing phases of other formulas, so it is taken as level with them, which narrows the chemical potentials' range or fixes them.", "At a charge of −1 the defect can capture a hole from the valence-band top, which frees 1.66 eV. Its luminescence isn't settled, since its levels aren't, so these numbers are only for information. The atoms then move, by 13.0 amu^½ Å in mass-weighted distance, and give 0.42 eV to phonons, so the emission peaks at 1.24 eV. Of that relaxation, 0.09 eV is the correction for the cell's size, mostly for the ions' polarisation beyond it. The motion and its forces are only those within the cell. By the forces that set off that motion, the phonons' mean energy is 37 meV, and so the Huang–Rhys factor is 11. That makes the band 0.29 eV wide at half its height in the cold, and 0.37 eV at 300 K. The two states' parabolas cross 0.91 eV up, which is the classical barrier to capture without light. Any error in HSE06's gap passes into these energies.", "At a charge of +3 at least one starting structure didn't settle, or rearranged the whole cell, and is left out. Where Ni has a partly filled d or f shell, its levels are less sure, since r²SCAN misplaces such a shell.", "The remaining notes are on the crystal's structure and ground state.", "The crystal's relaxation moved far from the starting structure."]}, "run_times": {"this_property": ["Our DFT code, r²SCAN single point (14 atoms, 4×4×4 k-mesh): 17 s on 4 vCPUs (Intel Xeon Platinum 8259CL).", "Our DFT code, HSE06 single point with band energies (14 atoms, 4×4×4 k-mesh, bands at 2 k-points): 68 s on 16 vCPUs (AMD EPYC).", "Our DFT code, r²SCAN single point with band energies (14 atoms, 5×5×5 k-mesh, bands at 4 k-points): 36 s on 4 vCPUs (AMD EPYC 7R43).", "Our DFT code, r²SCAN DFPT Γ-point phonons, permittivity and Born charges with their ground state (14 atoms, 75 k-points, further k-points of its own for the field's response): 2.5 min on 4 vCPUs (Intel Xeon 6975P-C).", "pydefect, finite-size charge corrections, 25 runs: 2 to 3 s each on 4 vCPUs (AMD EPYC), summing to 57 s.", "Its runs, timed or not, include those on the perfect crystal, and any on an element, but not those behind its hull of competing phases."]}}